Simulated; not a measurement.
{"formula": "Ti3O3N2", "space_group": "Cmc2_1", "property": "phonon spectrum", "method": {"name": "harmonic phonons by finite displacements in r²SCAN", "program": "The DFT code for the forces and phonopy 4.13 for the interpolation, with our own scripts for the force constants and sums", "known_error": "In our tests of r²SCAN on insulators without moments, the highest optical frequency at Γ, without any longitudinal shift, was typically 1.3% from the measured one (91 crystals) and the entropy at 298 K 1.2% (62), with nine in ten within about 6 and 4%, but one soft polar mode was 30% too low."}, "notes": ["The force constants are from frozen waves at 6 distinct wavevectors, on a superlattice that is at least 7 Å across.", "The LO–TO splitting is from Born charges and ε∞ found by perturbation theory with r²SCAN.", "The optical frequencies at Γ are without the shift of the longitudinal modes.", "The sums over the modes are given whether or not the crystal survives to each temperature, and leave out anharmonicity and thermal expansion.", "An instability between the calculated wavevectors could be missed, as could a weak one to a uniform strain.", "The Debye temperature is that of a Debye spectrum with the same mean frequency, and can lie far from the usual one, which rests on the sound waves.", "The dispersion's lines are in the reciprocal axes of the conventional cell, and run from Γ up to the wave that doubles the primitive cell. A point with * is interpolated, which is least sure for the lowest branches, and can make a real mode imaginary. At ζ = 0 the longitudinal modes have their shift for that direction. On a superlattice under 10 Å across, a low mode with * can be off by half or more, as one was in our test of HfVGe. Here the interpolation may well make the lowest modes too soft.", "Wavevectors q are in the reciprocal axes of the conventional cell. After ≡ comes the shortest equivalent one.", "The remaining notes are on the crystal's structure and ground state.", "The gap in r²SCAN is typically 20 to 30% too narrow, by our tests."], "caution": "Some of these results are doubtful; see the notes after them.", "values": {"has_imaginary_modes": false, "highest_frequency_cm-1": 903, "optical_frequencies_at_gamma_cm-1": [130, 136, 144, 151, 152, 180, 202, 203, 221, 228, 230, 245, 254, 254, 277, 296, 307, 314, 314, 317, 341, 359, 389, 404, 428, 432, 451, 467, 472, 477, 480, 527, 528, 539, 549, 566, 603, 605, 631, 664, 713, 713, 775, 810, 816], "highest_longitudinal_frequency_at_gamma_cm-1": 903, "frequencies_at_zone_boundary_cm-1": {"q = (0, 0, 1/2)": [78, 78, 83, 83, 142, 142, 160, 160, 198, 198, 199, 199, 233, 233, 235, 235, 298, 298, 304, 304, 306, 306, 331, 331, 397, 397, 446, 446, 447, 447, 462, 462, 493, 493, 551, 551, 562, 562, 566, 566, 654, 654, 706, 706, 775, 775, 819, 819], "q = (1, 0, 0) ≡ (0, 1, 0)": [91, 128, 140, 140, 152, 165, 165, 166, 174, 184, 189, 196, 223, 230, 236, 247, 266, 286, 286, 304, 314, 321, 324, 344, 371, 406, 430, 432, 436, 443, 444, 466, 471, 494, 513, 526, 528, 587, 592, 605, 630, 663, 676, 676, 732, 772, 840, 894], "q = (1, 0, 1/2) ≡ (0, 1, 1/2)": [120, 120, 128, 128, 150, 150, 171, 171, 189, 189, 207, 207, 208, 208, 238, 238, 275, 275, 301, 301, 320, 320, 337, 337, 372, 372, 437, 437, 445, 445, 451, 451, 489, 489, 513, 513, 566, 566, 594, 594, 652, 652, 667, 667, 756, 756, 867, 867], "q = (1/2, 1/2, 0)": [131, 135, 156, 156, 175, 182, 182, 193, 199, 209, 223, 234, 269, 292, 303, 307, 325, 331, 345, 350, 356, 366, 366, 390, 402, 405, 418, 421, 442, 444, 446, 448, 479, 488, 510, 518, 574, 583, 601, 615, 643, 665, 756, 768, 787, 797, 827, 829], "q = (1/2, 1/2, 1/2)": [146, 146, 154, 154, 168, 168, 191, 191, 204, 204, 233, 233, 276, 276, 309, 309, 331, 331, 342, 342, 363, 363, 374, 374, 395, 395, 422, 422, 441, 441, 464, 464, 480, 480, 515, 515, 578, 578, 606, 606, 654, 654, 761, 761, 794, 794, 828, 828]}, "dispersion_cm-1": {"(ζ, 0, 0)": {"ζ = 0": [0, 0, 0, 130, 136, 144, 152, 154, 180, 203, 204, 221, 228, 230, 245, 254, 254, 277, 296, 307, 314, 317, 317, 341, 359, 389, 404, 428, 451, 467, 472, 477, 480, 527, 528, 539, 549, 566, 592, 603, 631, 664, 713, 713, 775, 810, 816, 826], "ζ = 1/2*": [131, 151, 157, 159, 167, 180, 186, 192, 193, 195, 225, 239, 249, 288, 304, 305, 329, 332, 348, 354, 366, 377, 386, 390, 404, 407, 419, 422, 425, 431, 445, 447, 470, 492, 511, 527, 575, 581, 602, 615, 642, 665, 755, 762, 789, 797, 828, 829], "ζ = 1": [91, 128, 140, 140, 152, 165, 165, 166, 174, 184, 189, 196, 223, 230, 236, 247, 266, 286, 286, 304, 314, 321, 324, 344, 371, 406, 430, 432, 436, 443, 444, 466, 471, 494, 513, 526, 528, 587, 592, 605, 630, 663, 676, 676, 732, 772, 840, 894]}, "(0, ζ, 0)": {"ζ = 0": [0, 0, 0, 130, 136, 144, 151, 152, 180, 202, 203, 221, 228, 230, 245, 254, 257, 277, 296, 307, 314, 317, 323, 341, 380, 404, 421, 432, 444, 467, 472, 477, 480, 503, 527, 528, 549, 553, 603, 605, 631, 645, 664, 713, 750, 795, 810, 903], "ζ = 1/2*": [56, 72, 133, 135, 145, 162, 163, 172, 183, 184, 201, 202, 211, 229, 237, 248, 252, 288, 295, 305, 306, 309, 321, 356, 396, 407, 413, 429, 431, 454, 464, 472, 485, 501, 507, 523, 529, 577, 596, 605, 631, 662, 665, 706, 732, 780, 835, 898], "ζ = 1": [91, 128, 140, 140, 152, 165, 165, 166, 174, 184, 189, 196, 223, 230, 236, 247, 266, 286, 286, 304, 314, 321, 324, 344, 371, 406, 430, 432, 436, 443, 444, 466, 471, 494, 513, 526, 528, 587, 592, 605, 630, 663, 676, 676, 732, 772, 840, 894]}, "(0, 0, ζ)": {"ζ = 0": [0, 0, 0, 136, 139, 144, 151, 162, 180, 202, 203, 221, 228, 231, 245, 254, 277, 296, 296, 307, 314, 314, 326, 359, 389, 395, 428, 432, 451, 461, 472, 473, 480, 498, 528, 539, 549, 566, 571, 605, 631, 664, 698, 713, 774, 775, 816, 823], "ζ = 1/4*": [40, 44, 73, 115, 116, 155, 156, 180, 184, 201, 201, 204, 229, 230, 241, 248, 287, 297, 299, 307, 310, 312, 326, 345, 395, 396, 432, 436, 456, 458, 462, 468, 484, 497, 541, 542, 551, 565, 567, 590, 641, 662, 701, 711, 774, 775, 817, 822], "ζ = 1/2": [78, 78, 83, 83, 142, 142, 160, 160, 198, 198, 199, 199, 233, 233, 235, 235, 298, 298, 304, 304, 306, 306, 331, 331, 397, 397, 446, 446, 447, 447, 462, 462, 493, 493, 551, 551, 562, 562, 566, 566, 654, 654, 706, 706, 775, 775, 819, 819]}}, "density_of_states": {"bin_width_cm-1": 50, "percent_of_modes": [0, 1, 6, 13, 7, 8, 11, 8, 10, 7, 5, 5, 6, 2, 3, 5, 3, 1]}, "mean_frequency_cm-1": 406, "mean_frequency_by_element_cm-1": {"Ti": 297, "O": 438, "N": 523}, "debye_temperature_of_the_mean_frequency_K": 780, "widest_gap_cm-1": 0, "zero_point_energy_meV_per_atom": 75.6, "vibrational_free_energy_meV_per_atom": {"50 K": 76, "100 K": 75, "200 K": 68, "298 K": 56, "600 K": -18, "1000 K": -171}, "vibrational_entropy_J_per_K_mol_atoms": {"50 K": 0.5, "100 K": 2.8, "200 K": 9.5, "298 K": 15.8, "600 K": 30.3, "1000 K": 42.3}, "isochoric_heat_capacity_J_per_K_mol_atoms": {"50 K": 1.5, "100 K": 5.9, "200 K": 13.6, "298 K": 18.0, "600 K": 22.7, "1000 K": 24.1}, "isochoric_specific_heat_at_298_K_J_per_g_K": 0.656, "mean_on_site_force_constant_N_per_m": {"Ti": 312, "O": 215, "N": 262}, "rms_displacement_along_one_axis_at_298_K_Å": null, "rms_displacement_along_one_axis_at_0_K_Å": null, "rms_displacement_by_axis_at_298_K_Å": null}, "structure": {"cell": {"a": 3.74, "b": 9.86, "c": 9.971}, "sites": [["Ti", "4a", 0, 0.1339, 0], ["Ti", "4a", 0, 0.1345, 0.3908], ["Ti", "4a", 0, 0.1946, 0.6954], ["O", "4a", 0, 0.0454, 0.8222], ["O", "4a", 0, 0.246, 0.1805], ["O", "4a", 0, 0.3139, 0.5188], ["N", "4a", 0, 0.0463, 0.5585], ["N", "4a", 0, 0.3029, 0.8645]], "relaxed_in": "r²SCAN", "starting_structure": "a calculated one from the Materials Project"}, "ground_state": {"method": "r²SCAN", "program": "dft", "energy_above_hull_meV_per_atom": 60, "magnetic_order": "none"}, "notes_on_the_results": {"notes": ["No mode is imaginary at the wavevectors that were calculated. Between them the interpolation dips to 27i cm⁻¹ in a few modes, which is probably its own error.", "The zone's boundary is listed only where a wave doubles the cell. The softest mode there has 68% of its kinetic energy on Ti, 20% on O and 12% on N, and moves the atoms mostly along b.", "The spectrum has no gap wider than 6 cm⁻¹.", "The displacements are unsettled and may be far off, and the sums at 50 to 200 K are less sure than the rest, since they rest on the longest waves, which the interpolation makes too soft.", "The remaining notes are on the crystal's structure and ground state.", "Another structure of this formula, one from the Materials Project in space group Cm, lies 49 meV per atom below the crystal."]}, "run_times": {"this_property": ["r²SCAN single point (16 atoms, 192 k-points): 27 s on 4 vCPUs (AMD EPYC).", "r²SCAN single point, 129 runs: from 10 s (16 atoms, 192 k-points) to 1.7 min (32 atoms, 96 k-points) on 16 vCPUs, summing to 62 min.", "r²SCAN DFPT permittivity and Born charges with their ground state (16 atoms, 80 k-points, further k-points of its own for the field's response): 15 s on 16 vCPUs (AMD EPYC).", "phonopy, phonon spectrum and thermal properties from given force constants (16 atoms): 6 s on 4 vCPUs (Intel Xeon).", "phonopy, phonon density of states from given force constants (16 atoms): 3 s on 4 vCPUs (Intel Xeon).", "phonopy, phonon dispersion from given force constants (16 atoms): 1 s on 4 vCPUs (Intel Xeon).", "Together these used 17 vCPU-hours."]}}